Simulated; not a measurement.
{"formula": "Mg2Nb2O7", "space_group": "C2/m", "property": "Bader charges", "method": {"name": "r²SCAN, with Bader's analysis of the density", "program": "our DFT code", "known_error": "In our tests on over 100 crystals, our DFT code's and VASP's mean charges of an element differed by 0.01 e in the median, and by about 0.3 e at most, in perchlorates, where our DFT code's match a calculation with all the electrons."}, "notes": ["Sites are numbered by element in the order of the structure's list, and are given only where an element's atoms differ by 0.05 e or more.", "A Bader charge is not an oxidation state: in a salt it's usually smaller, and in an alloy it also counts how the atoms share the space.", "Our own script averages the atoms' charges, and gives any maximum of the density on a bond between two like atoms of a non-metal or metalloid to those atoms.", "The remaining notes are on the crystal's structure and ground state.", "In a wide-gap oxide of Ti, V, Nb, Ta, Mo or W, the gap in r²SCAN is typically 0 to 15% below the measured edge of absorption, by our tests."], "values": {"mean_charges_e": {"Mg": 1.78, "Nb": 2.8, "O": -1.31}, "charges_of_unlike_sites_e": {"O1": -1.19, "O2": -1.4, "O3": -1.29}, "mean_basin_volumes_Å3": {"Mg": 5.1, "Nb": 10.3, "O": 16.8}}, "structure": {"cell": {"a": 6.596, "b": 8.725, "c": 5.274, "beta": 102.08}, "sites": [["Mg", "4g", 0, 0.3156, 0], ["Nb", "4i", 0.2536, 0, 0.3903], ["O", "2c", 0, 0, 0.5], ["O", "4i", 0.4394, 0, 0.7283], ["O", "8j", 0.2218, 0.1759, 0.1985]], "relaxed_in": "r²SCAN", "starting_structure": "a calculated one from the Alexandria database"}, "ground_state": {"method": "r²SCAN", "program": "our DFT code", "energy_above_hull_meV_per_atom": 65, "magnetic_order": "none"}, "notes_on_the_results": {"notes": ["The remaining notes are on the crystal's structure and ground state.", "Another structure of this formula, one built by analogy with a form of Mg₂V₂O₇, in space group P-1, lies 20 meV per atom below the crystal."]}, "run_times": {"this_property": ["Our DFT code, r²SCAN single point with Bader charges (11 atoms, 288 k-points): 22 s on 4 vCPUs (AMD EPYC)."]}}